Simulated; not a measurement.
{"formula": "Sb(SeO3)F", "space_group": "P2_1/m", "property": "electric field gradients and quadrupole couplings", "method": {"name": "r²SCAN+rVV10", "program": "dft", "known_error": "In our tests on 74 crystals, 83 quadrupole couplings of various elements lay typically 10% from the measured ones, and within 25% four times in five, though small ones can be far off."}, "notes": ["The gradients are for atoms at rest. Vzz is the tensor's principal value of largest size. A coupling is the size of eQVzz/h, for the isotope's tabulated quadrupole moment Q (Stone, IAEA, INDC(NDS)-0833, 2021). A site's number counts its element's sites in the structure's order.", "Spin–orbit coupling is left out, which can move the gradients at and beside Sb. In our tests it moved some heavy elements' by next to nothing, and Bi's in Bi₂Se₃ by over half.", "The remaining notes are on the crystal's structure and ground state.", "The gap in r²SCAN+rVV10 is typically 20 to 30% too narrow, by our tests."], "structure": {"cell": {"a": 4.439, "b": 6.844, "c": 6.535, "beta": 100.81}, "sites": [["Sb", "2e", 0.152, 0.25, 0.3465], ["Se", "2e", 0.8163, 0.25, 0.8412], ["O", "2e", 0.1451, 0.25, 0.0339], ["O", "4f", 0.0944, 0.5665, 0.3112], ["F", "2e", 0.7015, 0.25, 0.2707]], "relaxed_in": "r²SCAN+rVV10", "starting_structure": "a calculated one, made by putting other elements into a structure from the Materials Project or the Crystallography Open Database and relaxing it with the learned potential PET-OMat"}, "values": {"sites": {"Sb": {"Vzz_1e21_V_per_m2": -35.2, "asymmetry": 0.18, "Vzz_axis": "at 48° to its shortest bond (to F)", "isotope": "121Sb", "quadrupole_coupling_size_MHz": 462, "highest_NQR_line_MHz": 138}, "Se": {"Vzz_1e21_V_per_m2": -35.1, "asymmetry": 0.1}, "O1": {"Vzz_1e21_V_per_m2": 14.1, "asymmetry": 0.41, "isotope": "17O", "quadrupole_coupling_size_MHz": 8.74, "highest_NQR_line_MHz": 2.54}, "O2": {"Vzz_1e21_V_per_m2": 14.9, "asymmetry": 0.21, "isotope": "17O", "quadrupole_coupling_size_MHz": 9.2, "highest_NQR_line_MHz": 2.73}, "F": {"Vzz_1e21_V_per_m2": 13.2, "asymmetry": 0.0}}}, "ground_state": {"method": "r²SCAN+rVV10", "program": "dft", "energy_above_hull_meV_per_atom": 45, "magnetic_order": "none"}, "notes_on_the_results": {"notes": ["By Löwdin's projections, Sb's p orbital along the axis of Vzz holds 0.73 electrons, and the two across it 0.47 each on average. These counts move charge from anions to cations, so they compare only between sites with like neighbours, and to about 0.03 electron. In our tests such counts followed large changes of a gradient, but not always those of about 10%."]}, "run_times": {"this_property": ["r²SCAN+rVV10 single point with electric field gradients (12 atoms, 216 k-points): 10 s on 16 vCPUs (AMD EPYC).", "r²SCAN+rVV10 single point (12 atoms, 216 k-points): 12 s on 16 vCPUs (AMD EPYC).", "Together these used 5.9 vCPU-minutes."]}}